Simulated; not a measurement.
{"formula": "Cu2MnCr3O8", "space_group": "R-3m", "property": "Bader charges", "method": {"name": "r²SCAN+U (U = 3 eV on Cu, 1.7 eV on Mn and 1 eV on Cr), with Bader's analysis of the density", "program": "our DFT code", "known_error": "In our tests on over 100 crystals, our DFT code's and VASP's mean charges of an element differed by 0.01 e in the median, and by about 0.3 e at most, in perchlorates, where our DFT code's match a calculation with all the electrons."}, "notes": ["A Bader charge is not an oxidation state: in a salt it's usually smaller, and in an alloy it also counts how the atoms share the space.", "Our own script averages the atoms' charges, and gives any maximum of the density on a bond between two like atoms of a non-metal or metalloid to those atoms.", "Electrons between the atoms, as in an electride, count as an atom's unless the density has a maximum there.", "The remaining notes are on the crystal's structure and ground state.", "r²SCAN+U can choose the wrong magnetic order, or give one to a crystal that really has none."], "caution": "The crystal's structure or ground state is in some doubt; see the notes after the results.", "structure": {"cell": {"a": 5.937, "c": 14.183}, "sites": [["Cu", "6c", 0, 0, 0.3738], ["Mn", "3a", 0, 0, 0], ["Cr", "9d", 0.5, 0, 0.5], ["O", "6c", 0, 0, 0.2365], ["O", "18h", 0.146, 0.854, 0.0852]], "relaxed_in": "r²SCAN+U (U = 3 eV on Cu, 1.7 eV on Mn and 1 eV on Cr)", "starting_structure": "a guess, made by putting other elements into another crystal's structure, and relaxing or resizing it with learned potentials"}, "values": {"mean_charges_e": {"Cu": 0.98, "Mn": 1.96, "Cr": 1.86, "O": -1.19}, "mean_basin_volumes_Å3": {"Cu": 12.0, "Mn": 6.8, "Cr": 7.6, "O": 11.3}}, "ground_state": {"method": "r²SCAN+U", "program": "our DFT code", "energy_above_hull_meV_per_atom": 9, "magnetic_order": "ferrimagnetic"}, "notes_on_the_results": {"notes": ["The remaining notes are on the crystal's structure and ground state.", "The Cu ions lie on a symmetry axis and, by a rough count from the net moment, may have their d level partly filled, and no run started from a Jahn–Teller distortion that alternates from ion to ion. So r²SCAN+U could have missed a gap that needs such a distortion, or an order of the orbitals or charges.", "The ground state's Fermi level lies about 0.3 eV below a gap of about 0.4 eV, with 1 hole between them for every 14 atoms.", "The crystal comes out as a metal with its U, which suits insulators: a U favours moments, and an order of charges or orbitals that would open a gap can be missed."]}, "run_times": {"this_property": ["Our DFT code, r²SCAN+U single point with Bader charges (14 atoms, 676 k-points, spin-polarised): 32 s on 16 vCPUs (AMD EPYC)."]}}